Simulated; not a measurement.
{"material": "amorphous SiO₂/largely crystalline HfO₂ with an oxide layer of Mg, at 10.9×10¹⁴ cations/cm²", "family": "thinner and thicker dipole layers between amorphous silica and largely crystalline hafnia", "design": {"dopant": "Mg", "codopant": null, "share": 50, "cations": 12}, "added_cations_1e14_per_cm2": {"Mg": 10.88}, "method": "Learned potentials made this structure. NEP89 quenched the two films, and PET-MAD relaxed them, and then, with every mass set to 25 u, melted the middle of the stack at 5000 K, held it at 3200 K for 4.5 ps, cooled it to 1400 K in 9 ps and then to 100 K, and relaxed it. r²SCAN at 500 eV (PAW, Γ point, dipole correction) then relaxed it for up to 12 steps, towards 0.12 eV/Å. Atoms tagged 0 stayed where the potentials put them, and those tagged 2 moved as one body. The undoped stacks' and crystalline oxides' values were calculated beforehand in the DFT code, with the same PAW files. A threshold shift is the vacuum step of a blank, which is the same stack with a layer of HfO₂, less this stack's. The blank's layer has as many cations as this one. What HSE06 adds to the blank is taken from a blank with eight. No cell was tested for whether bonds still join the silica to the hafnia.", "check_against_measurements": "At this dose the method failed its check. With La, Al and Y, mean shifts from the blank were 0.37 V off, where predicting no shift gives 0.29, though the three came out in the measured order. From the stack with no layer, which wasn't the check's zero, they were 0.20 V off. The measured values were interpolated or scaled from other doses, and the other elements and quantities are unchecked at this one. Measured with Mg alone, in other stacks: −0.2 V (Ritzenthaler et al., ICICDT 2015) and −0.5 V (Sato et al., VLSI Symposium 2008), both at unknown doses.", "limits": "There is no silicon channel, gate metal or fixed charge, and the layer was put at the interface by hand. The potentials have no explicit long-range electrostatics. PET-MAD's energies favour large dipoles more than r²SCAN's do, so it probably exaggerates differences between layers. The slab's free faces can set its gap. The melt's height is fixed by an assumed volume for each oxide, which the added thickness mostly repeats.", "note": "This is one small glass. Its step scatters from glass to glass by 0.6 to 1.2 V, depending on the layer, so only the mean of many is a prediction. A state's shares are as the DFT code divides it among the atoms, and another division would give other shares.", "zero_of_the_shifts": "The blank only adds HfO₂ to HfO₂, which should shift nothing, yet its vacuum step lies 0.41 ± 0.05 V from that of the stack with no layer, for an unknown cause. So the zero of these shifts is unsure by about that much, and those from the blank were mostly more negative than the measured ones.", "threshold_shift_of_all_cells_V": {"mean": -0.498, "standard_error": 0.091, "cells": 128, "mean_from_the_stack_with_no_layer": -0.088}, "r2SCAN": {"vacuum_step_hafnia_less_silica_eV": -0.919, "slab_gap_eV": 4.427, "highest_filled_state_shares": {"O": 0.95, "Si": 0.0, "Hf": 0.04, "Mg": 0.0}, "lowest_empty_state_shares": {"O": 0.55, "Si": 0.05, "Hf": 0.3, "Mg": 0.1}, "threshold_shift_V": -0.165, "largest_force_left_eV_per_angstrom": 0.219, "dopants": {"Mg": {"effective_coordination_number": 4.27, "oxygen_bond_angstrom": 2.009, "share_of_its_oxygens_on_Si": 0.73, "share_of_its_oxygens_on_Hf": 0.36}}, "Si_O_Si_bridges": 37, "oxygens_on_one_Si": 22, "O_O_bonds": 0}, "structure_from_the_learned_potentials": {"cell_angstrom": [10.5, 10.5, 29.0], "elements": "O O O Si O O Si O O Si Si Si O O Si Si O Si O Si O Si Si Si O O Si O Si O O O Si Si O O Si O O Si O O Si O O O O O O O O O O Si O Si Si O O Si O O O O O O O O Si O O O O O O O Hf Hf Hf Hf Hf Hf O Hf O Hf O O O O Hf O Hf O O O Hf O O Hf O O O O O O Hf Hf O O O O Hf Hf O O O O O O O O O O Hf O O O O O Hf Hf Hf Hf O Hf O Hf O O O O O Hf Mg O Mg O Mg O O Mg O O O Mg O O Mg Mg Mg O Mg Mg O Mg Mg O", "tags": "100100001000001110111101111100100010100001000010111100110001100001110101211222212111111212221122221122111111212121212111212221212211222212121221111111111111111111111111", "positions_angstrom": [[1.153, 7.11, 12.306], [1.394, 6.51, 7.753], [8.62, 4.161, 5.495], [0.584, 6.069, 11.172], [8.257, 10.079, 9.035], [5.277, 7.773, 5.967], [3.845, 8.242, 6.535], [9.301, 0.424, 6.934], [4.69, 8.279, 10.547], [4.896, 7.31, 9.246], [1.675, 0.043, 9.121], [8.517, 4.153, 8.623], [9.757, 8.275, 7.667], [2.667, 0.768, 8.084], [7.86, 9.94, 10.635], [7.213, 2.1, 11.345], [4.041, 2.476, 10.24], [6.628, 7.547, 6.821], [4.642, 5.896, 10.032], [0.416, 8.358, 13.101], [1.816, 0.544, 13.459], [8.586, 3.587, 16.509], [4.367, 3.67, 6.538], [5.269, 9.313, 11.712], [8.282, 0.896, 11.292], [9.794, 5.402, 11.972], [8.306, 4.916, 11.551], [7.144, 5.67, 12.384], [2.022, 5.938, 6.37], [6.277, 7.185, 8.388], [9.879, 4.523, 16.256], [3.202, 4.806, 6.404], [3.911, 0.792, 7.073], [8.727, 9.536, 7.584], [6.577, 2.477, 9.867], [3.847, 7.892, 8.139], [1.038, 0.51, 11.954], [3.892, 2.138, 6.115], [4.679, 3.568, 8.127], [0.535, 7.675, 8.473], [0.061, 2.708, 6.664], [8.121, 3.361, 12.001], [7.195, 4.681, 6.166], [7.486, 8.92, 6.753], [1.434, 8.998, 8.717], [0.747, 5.16, 5.653], [2.475, 5.006, 14.818], [3.81, 9.864, 6.292], [0.153, 6.952, 9.887], [6.217, 10.232, 10.776], [7.389, 3.442, 15.461], [8.241, 8.61, 11.394], [7.202, 4.192, 7.704], [10.064, 4.243, 6.315], [5.907, 8.261, 12.742], [3.634, 4.432, 13.788], [5.148, 2.332, 9.056], [7.341, 6.294, 6.104], [0.371, 0.977, 8.92], [1.329, 1.08, 14.996], [2.081, 0.192, 10.695], [2.702, 7.331, 5.781], [9.688, 4.899, 7.766], [8.979, 2.593, 8.74], [5.714, 4.137, 5.688], [1.585, 4.834, 11.025], [2.772, 0.683, 15.75], [8.222, 4.984, 9.953], [9.943, 1.676, 7.788], [3.132, 3.3, 12.718], [5.21, 1.019, 8.069], [4.206, 10.243, 12.495], [10.119, 0.96, 23.505], [10.147, 9.784, 19.801], [10.143, 1.971, 19.55], [1.37, 3.353, 21.489], [3.122, 4.77, 21.97], [1.37, 2.108, 23.077], [8.375, 7.352, 23.08], [10.222, 0.64, 17.981], [6.622, 4.771, 21.969], [8.435, 3.086, 19.437], [1.571, 8.535, 14.27], [10.134, 5.964, 18.02], [4.999, 4.545, 17.815], [3.092, 0.665, 17.86], [3.041, 7.305, 19.163], [8.381, 8.602, 21.497], [6.571, 7.26, 19.813], [1.371, 5.881, 21.689], [10.122, 10.016, 21.983], [1.373, 8.602, 21.496], [1.429, 3.284, 19.309], [8.479, 10.006, 17.955], [10.125, 8.649, 23.459], [3.121, 8.65, 23.453], [8.371, 2.105, 23.075], [3.119, 3.403, 23.445], [4.048, 8.205, 14.954], [5.765, 8.263, 15.847], [10.12, 3.401, 23.45], [4.87, 0.632, 21.686], [10.185, 7.24, 19.642], [5.263, 7.232, 17.601], [4.966, 1.876, 17.504], [10.097, 4.524, 19.688], [4.761, 8.434, 19.386], [4.909, 3.127, 19.351], [4.873, 5.885, 21.682], [4.686, 9.824, 17.882], [6.618, 3.402, 23.441], [6.749, 1.986, 19.297], [3.119, 10.019, 21.979], [6.504, 0.36, 17.892], [3.126, 6.208, 23.498], [6.527, 10.098, 16.079], [8.373, 0.628, 21.69], [6.58, 9.752, 19.698], [3.196, 4.449, 19.846], [8.311, 7.003, 17.91], [3.12, 0.962, 23.501], [0.613, 7.504, 17.264], [1.369, 0.63, 21.692], [4.868, 3.358, 21.486], [6.62, 10.019, 21.978], [1.429, 9.968, 17.943], [6.622, 6.208, 23.497], [0.141, 0.231, 15.774], [8.377, 3.353, 21.488], [8.373, 5.881, 21.686], [8.427, 8.483, 19.394], [6.619, 5.923, 18.378], [4.869, 2.108, 23.071], [4.874, 7.354, 23.076], [10.122, 6.206, 23.502], [10.122, 4.768, 21.974], [8.018, 4.418, 17.851], [1.373, 7.353, 23.081], [3.17, 1.996, 19.4], [6.624, 8.65, 23.45], [1.513, 4.82, 17.862], [4.872, 8.607, 21.494], [6.618, 0.962, 23.499], [1.354, 8.466, 19.322], [3.443, 4.38, 10.623], [0.38, 1.913, 11.786], [5.388, 6.544, 11.887], [6.598, 4.493, 19.897], [5.5, 3.331, 16.272], [9.626, 8.044, 14.002], [6.037, 2.179, 12.463], [6.685, 3.716, 13.602], [1.354, 2.102, 17.605], [0.978, 2.618, 14.69], [3.966, 5.777, 12.925], [1.259, 3.945, 16.05], [3.11, 9.758, 19.866], [8.825, 2.171, 17.323], [2.796, 6.937, 14.136], [3.294, 5.641, 18.245], [0.132, 8.667, 15.705], [7.036, 7.169, 15.029], [3.248, 9.802, 14.204], [1.116, 3.392, 12.65], [4.936, 3.888, 14.561], [4.176, 1.679, 12.028], [7.786, 7.724, 13.212], [0.222, 9.613, 12.105]]}, "structure_after_r2SCAN": {"cell_angstrom": [10.5, 10.5, 29.0], "elements": "O O O Si O O Si O O Si Si Si O O Si Si O Si O Si O Si Si Si O O Si O Si O O O Si Si O O Si O O Si O O Si O O O O O O O O O O Si O Si Si O O Si O O O O O O O O Si O O O O O O O Hf Hf Hf Hf Hf Hf O Hf O Hf O O O O Hf O Hf O O O Hf O O Hf O O O O O O Hf Hf O O O O Hf Hf O O O O O O O O O O Hf O O O O O Hf Hf Hf Hf O Hf O Hf O O O O O Hf Mg O Mg O Mg O O Mg O O O Mg O O Mg Mg Mg O Mg Mg O Mg Mg O", "tags": "100100001000001110111101111100100010100001000010111100110001100001110101211222212111111212221122221122111111212121212111212221212211222212121221111111111111111111111111", "positions_angstrom": [[1.019, 7.341, 12.258], [1.394, 6.51, 7.753], [8.62, 4.161, 5.495], [0.555, 6.217, 11.16], [8.257, 10.079, 9.035], [5.277, 7.773, 5.967], [3.845, 8.242, 6.535], [9.301, 0.424, 6.934], [4.867, 8.226, 10.637], [4.896, 7.31, 9.246], [1.675, 0.043, 9.121], [8.517, 4.153, 8.623], [9.757, 8.275, 7.667], [2.667, 0.768, 8.084], [7.912, 9.938, 10.634], [7.246, 2.091, 11.282], [4.044, 2.477, 10.227], [6.628, 7.547, 6.821], [4.641, 5.889, 9.976], [0.284, 8.643, 12.99], [1.864, 0.885, 13.184], [8.817, 4.184, 16.023], [4.367, 3.67, 6.538], [5.342, 9.37, 11.776], [8.339, 0.906, 11.267], [9.814, 5.459, 11.962], [8.348, 4.971, 11.487], [7.202, 5.76, 12.329], [2.022, 5.938, 6.37], [6.277, 7.185, 8.388], [10.08, 5.126, 15.696], [3.202, 4.806, 6.404], [3.911, 0.792, 7.073], [8.727, 9.536, 7.584], [6.597, 2.476, 9.821], [3.847, 7.892, 8.139], [0.989, 0.743, 11.774], [3.892, 2.138, 6.115], [4.679, 3.568, 8.127], [0.535, 7.675, 8.473], [0.061, 2.708, 6.664], [8.133, 3.41, 11.878], [7.195, 4.681, 6.166], [7.486, 8.92, 6.753], [1.434, 8.998, 8.717], [0.747, 5.16, 5.653], [2.574, 5.303, 14.613], [3.81, 9.864, 6.292], [0.057, 7.016, 9.866], [6.282, 10.242, 10.805], [7.566, 3.882, 15.071], [8.259, 8.578, 11.37], [7.202, 4.192, 7.704], [10.064, 4.243, 6.315], [5.999, 8.401, 12.945], [3.67, 4.753, 13.543], [5.148, 2.332, 9.056], [7.341, 6.294, 6.104], [0.371, 0.977, 8.92], [1.415, 1.514, 14.695], [2.096, 0.209, 10.665], [2.702, 7.331, 5.781], [9.688, 4.899, 7.766], [8.979, 2.593, 8.74], [5.714, 4.137, 5.688], [1.607, 5.048, 10.966], [2.878, 1.13, 15.376], [8.234, 5.063, 9.904], [9.943, 1.676, 7.788], [3.188, 3.572, 12.508], [5.21, 1.019, 8.069], [4.25, 10.322, 12.449], [10.326, 1.62, 22.985], [10.314, 10.416, 19.318], [10.352, 2.63, 19.126], [1.577, 4.013, 20.969], [3.33, 5.43, 21.45], [1.577, 2.768, 22.557], [8.583, 8.012, 22.56], [10.399, 1.259, 17.612], [6.829, 5.432, 21.45], [8.608, 3.746, 18.93], [1.463, 8.895, 14.085], [10.349, 6.544, 17.614], [5.204, 5.116, 17.297], [3.296, 1.229, 17.504], [3.193, 7.909, 18.855], [8.588, 9.262, 20.978], [6.794, 7.92, 19.062], [1.579, 6.541, 21.17], [10.33, 10.677, 21.463], [1.58, 9.262, 20.977], [1.668, 3.91, 18.85], [8.674, 10.605, 17.437], [10.333, 9.309, 22.939], [3.328, 9.311, 22.933], [8.578, 2.766, 22.555], [3.327, 4.063, 22.925], [3.883, 8.442, 14.745], [5.708, 8.618, 15.335], [10.328, 4.062, 22.93], [5.078, 1.292, 21.166], [10.35, 7.853, 19.218], [5.133, 7.752, 17.162], [5.152, 2.386, 17.019], [10.291, 5.171, 19.215], [4.928, 9.006, 18.888], [5.16, 3.781, 18.863], [5.08, 6.545, 21.162], [4.842, 10.352, 17.354], [6.826, 4.062, 22.921], [6.976, 2.6, 18.714], [3.326, 10.679, 21.459], [6.664, 0.867, 17.35], [3.333, 6.868, 22.978], [6.674, 10.335, 15.615], [8.58, 1.289, 21.171], [6.748, 10.404, 19.185], [3.428, 5.105, 19.339], [8.639, 7.672, 17.34], [3.328, 1.622, 22.981], [0.933, 8.077, 16.944], [1.576, 1.29, 21.172], [5.076, 4.019, 20.966], [6.828, 10.68, 21.458], [1.593, 10.591, 17.528], [6.83, 6.869, 22.977], [0.209, 0.71, 15.434], [8.584, 4.013, 20.969], [8.581, 6.542, 21.166], [8.605, 9.076, 18.874], [6.824, 6.608, 17.53], [5.077, 2.768, 22.551], [5.081, 8.015, 22.556], [10.329, 6.867, 22.982], [10.33, 5.428, 21.454], [8.258, 5.061, 17.321], [1.58, 8.014, 22.561], [3.391, 2.652, 18.942], [6.831, 9.311, 22.93], [1.699, 5.418, 17.425], [5.079, 9.267, 20.974], [6.826, 1.622, 22.979], [1.531, 9.048, 18.849], [3.425, 4.415, 10.534], [0.409, 2.163, 11.483], [5.46, 6.614, 11.792], [6.829, 5.161, 19.334], [5.703, 3.884, 15.895], [9.539, 8.312, 13.953], [6.081, 2.172, 12.401], [6.727, 3.798, 13.347], [1.565, 2.703, 17.144], [1.023, 3.023, 14.344], [3.892, 6.117, 12.696], [1.368, 4.308, 15.765], [3.331, 10.437, 19.341], [9.132, 2.821, 16.873], [2.644, 7.205, 13.912], [3.514, 6.332, 17.737], [0.08, 9.196, 15.554], [6.898, 7.064, 15.372], [3.118, 10.053, 14.061], [1.13, 3.617, 12.431], [5.035, 4.223, 14.188], [4.163, 1.795, 12.056], [7.866, 7.685, 13.187], [0.075, 9.912, 12.013]]}, "run_times": ["melt and quench of 2 cells with the learned potential PET-MAD, 64 runs (168 atoms): 2,048 to 5,435 s each on 4 vCPUs (AMD EPYC, Intel Xeon).", "r²SCAN relaxation, 128 runs (168 atoms): 111 to 1,016 s each on 16 vCPUs (AMD EPYC, Intel Xeon).", "HSE06 single point, 4 runs (168 atoms): 385 to 671 s each on 16 vCPUs (AMD EPYC, Intel Xeon)."]}